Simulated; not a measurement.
{"formula": "RhAl", "space_group": "Pm-3m", "property": "relaxed structure and ground state", "method": {"name": "PBEsol", "program": "VASP 6.6.1", "in_general": "The crystal is relaxed with density functional theory in VASP, a plane-wave PAW code, using PBEsol, a GGA functional, with spin. DFT starts from a learned potential's guess (PET-MAD or PET-OMat) where that lies near the starting structure, and from the starting structure too where the guess goes far. A few collinear magnetic orders are tried wherever a moment survives, and the relaxation keeps the starting symmetry unless such an order lowers it. All this is at 0 K, for perfectly ordered crystals, without zero-point energy, spin–orbit coupling, a Hubbard U or long-range dispersion forces. VASP gives the energies, forces and stresses, and our own optimiser moves the atoms and the cell, with the stress corrected for the finite cutoff."}, "values": {"volume_Å3_per_atom": 13.13, "density_g_per_cm3": 8.21, "formation_energy_eV_per_atom": -1.089, "band_gap_eV": 0.0, "magnetic_order": "none"}, "structure": {"cell": {"a": 2.973}, "sites": [["Rh", "1a", 0, 0, 0], ["Al", "1b", 0.5, 0.5, 0.5]], "relaxed_in": "PBEsol", "starting_structure": "a calculated one from the Materials Project", "before_relaxation": {"space_group": "Pm-3m", "cell": {"a": 2.977}, "sites": [["Rh", "1a", 0, 0, 0], ["Al", "1b", 0.5, 0.5, 0.5]]}}, "notes_on_the_results": {"notes": ["Relaxed RhAl: space group Pm-3m, 2 atoms in the primitive cell, 13.13 Å³ per atom, 8.21 g/cm³", "Neighbours: Rh has 8 Al at 2.57 Å and 6 Rh at 2.97 Å. Al has 8 Rh at 2.57 Å and 6 Al at 2.97 Å.", "Formation energy: −1.089 eV per atom, from fcc Rh (space group Fm-3m) and fcc Al (space group Fm-3m).", "Magnetism: no moments. No lower state came from starting with parallel spins.", "Band gap (PBEsol): none, so it is a metal. The density of states at the Fermi level, averaged over about 0.1 eV, is 0.23 per eV per atom."]}, "run_times": {"this_calculation": ["VASP, PBEsol single point, 3 runs (2 atoms, light settings): from 5 s (1,458 k-points) to 16 s (256 k-points, spin-polarised) on 16 vCPUs, summing to 34 s.", "The learned potential PET-OMat, finite-difference Hessian to precondition DFT's relaxation, 2 runs (2 atoms): 9 s each on 4 vCPUs (AMD EPYC).", "VASP, PBEsol relaxation, 2 runs (2 atoms, 3 steps): 23 s (4,394 k-points) and 28 s (2,048 k-points) on 16 vCPUs (AMD EPYC).", "VASP, PBEsol single point with band energies (2 atoms, 13×13×13 k-mesh, bands at 146 k-points): 13 s on 16 vCPUs (AMD EPYC).", "Together these used 27 vCPU-minutes."]}}